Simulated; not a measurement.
{"formula": "CaRuBN", "space_group": "P4/nmm", "property": "relaxed structure and formation energy", "method": {"name": "r²SCAN", "program": "dft", "known_error": "On compounds other than oxides and halides in our tests, it missed measured formation enthalpies by 0.06 eV per atom and volumes by 1.6% on average. Its competing phases and elements may have used any of our builds. Put on one zero, their energies agreed within 0.13 meV per atom in nine of ten, but about one magnetic run in fifty ended in another state."}, "notes": ["A learned potential took the relaxation's first steps, and DFT finished it. No distortion of lower symmetry was looked for, except any that an order of spins or orbitals brings, so the crystal may be unstable against one.", "The hull is built from a list of measured and predicted phases of these elements, in the same method. Most of those were relaxed by a learned potential and then loosely by DFT, which in a few left the potential's cell as it was.", "In our tests the cohesive energies of 22 transition metals missed by 0.4 eV per atom on average, and a compound carries its elements' errors in proportion.", "The states at the Fermi level are averaged over about 0.1 eV.", "The formation energy is relative to fcc Ca, hcp Ru, α-rhombohedral B and N₂ molecules.", "Our list of phases has no other structure of this formula, so none was compared.", "The calculation leaves out spin–orbit coupling, which is strong on Ru, and can change or remove the moments, and with them the order and any gap.", "r²SCAN can give a metal moments that are too large, or that the real one lacks, and can choose the wrong order."], "caution": "Some of these results are doubtful; see the notes after them.", "structure": {"origin_choice": 2, "cell": {"a": 3.59, "c": 8.04}, "sites": [["Ca", "2c", 0.25, 0.25, 0.3483], ["Ru", "2a", 0.75, 0.25, 0], ["B", "2c", 0.25, 0.25, 0.819], ["N", "2c", 0.25, 0.25, 0.6483]], "relaxed_in": "r²SCAN", "before_relaxation": {"source": "a calculated one from the Alexandria database", "space_group": "P4/nmm", "origin_choice": 2, "cell": {"a": 3.621, "c": 8.051}, "sites": [["Ca", "2c", 0.25, 0.25, 0.3473], ["Ru", "2a", 0.75, 0.25, 0], ["B", "2c", 0.25, 0.25, 0.8197], ["N", "2c", 0.25, 0.25, 0.6482]]}}, "values": {"formation_energy_eV_per_atom": -0.795, "energy_above_hull_meV_per_atom": 102, "cohesive_energy_eV_per_atom": 5.63, "band_gap_eV": 0.0, "states_at_fermi_level_per_eV_per_atom": 0.4, "unenhanced_sommerfeld_coefficient_mJ_per_K2_per_mol_of_atoms": 0.95, "density_g_per_cm3": 5.32, "volume_Å3_per_atom": 12.96, "magnetic_order": "ferromagnetic", "kind_of_order_is_decided_in_this_method": false, "net_moment_μB_per_formula_unit": 0.57, "dimensions_of_bonding": 3, "is_polar": false, "nearest_neighbours_Å": {"B–N": 1.37, "Ru–B": 2.31, "Ca–N": 2.41}, "neighbours": {"Ca": "5 N (1 at 2.41 and 4 at 2.54 Å) [CaN₅ square pyramid]", "Ru": "4 B at 2.31 Å and 4 Ru at 2.54 Å [RuB₄ tetrahedron, angles 102 to 113°]", "B": "1 N at 1.37 Å and 4 Ru at 2.31 Å", "N": "1 B at 1.37 Å and 5 Ca (1 at 2.41 and 4 at 2.54 Å)"}, "shortest_distances_of_other_pairs_Å": {"Ca–Ru": 3.33, "Ca–Ca": 3.52}, "lowest_mixture_of_other_formulas": [{"formula": "Ca3B2N4", "space_group": "Cmce", "share_of_atoms": 0.562, "formation_energy_eV_per_atom": -1.361, "structure_is_from": "the Materials Project"}, {"formula": "CaRu2B2", "space_group": "I4/mmm", "share_of_atoms": 0.312, "formation_energy_eV_per_atom": -0.421, "structure_is_from": "Alexandria"}, {"formula": "Ru", "share_of_atoms": 0.125}], "energy_above_that_mixture_meV_per_atom": 102}, "notes_on_the_results": {"notes": ["Through its 5 N, Ca shares edges with 8 Ca, and corners with 4 Ca (Ca–N–Ca 179°). That count leaves out Ru and B.", "The magnetic order is undecided, since the lowest states are too close to rank with confidence."]}, "run_times": {"relaxation_and_ground_state": ["The learned potential PET-MAD, first guess at the structure, which DFT may not use (8 atoms): 11 s on 4 vCPUs (AMD EPYC).", "r²SCAN single point, 11 runs: from 7 s (8 atoms, 294 k-points, light settings) to 18 s (8 atoms, 800 k-points, spin-polarised) on 4 vCPUs, summing to 1.9 min.", "r²SCAN single point, 9 runs (spin-polarised): from 10 s (16 atoms, 147 k-points, light settings) to 28 s (32 atoms, 128 k-points, light settings) on 16 vCPUs, summing to 2.5 min.", "r²SCAN relaxation, 3 runs (spin-polarised): from 10 s (8 atoms, 384 k-points, 5 steps) to 32 s (16 atoms, 400 k-points, 5 steps) on 16 vCPUs (AMD EPYC), summing to 55 s.", "r²SCAN single point (8 atoms, 294 k-points, spin-polarised, light settings): 33 s on 4 vCPUs (Intel Xeon).", "r²SCAN single point with band energies (8 atoms, 800 k-points, bands at 205 k-points, spin-polarised): 12 s on 16 vCPUs (AMD EPYC).", "Together these used 69 vCPU-minutes."]}}